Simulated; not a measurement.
{"molecule": "Ni(dmap)", "what": "How (1-dimethylamino-2-propoxo)nickel ionises, takes up an electron and breaks into ions, in the gas", "formula": "C5H12NNiO", "ligands": {"dmap": "1-dimethylamino-2-propoxo"}, "about": "Each species is calculated as one molecule in vacuum, in its lowest form found. Molecules are chosen to fill series, and some have never been made.", "series": ["The ions of NiX, in the gas", "Ions by the loss of X from NiX, in the gas"], "method": {"program": "PySCF 2.15.1, with density fitting. Our own code converges most of its orbitals, by direct minimisation, moves the atoms, and does some of its sums in a faster order.", "structures": "Relaxed in ωB97X-D3(BJ) and def2-TZVP (def2-SVP on C and H past 12 atoms), with core potentials beyond Kr, and with diffuse s and p functions for an anion. Differences of its forces gave the harmonic vibrations. Hirshfeld's charges and spins rest on spherical, spin-restricted Hartree–Fock atoms in their ground configurations, with fractional fillings.", "search": "A neutral's shapes, conformers and spins were searched with the learned potential OrbMol-v2, and then with DFT. Each ion was relaxed in its likely spins, first in def2-SVP, from the neutral's structure, from forms that the potential proposed and, with up to 8 atoms, from stretched and bent ones. dmap⁺ also started with a hydrogen moved on to the radical's N, O or S. An ion is given in the lowest form that any start reached, even if its bonds changed. Other isomers weren't searched for, and may lie lower.", "energies": "Differences of single points on those structures, with all electrons and scalar relativity (X2C), in x2c-TZVPPall with diffuse s, p and d functions (on H, x2c-TZVPall with a diffuse s). Each electronic state is the lowest found in ωB97X-D3(BJ), and the other methods start from it. Open shells are unrestricted, and so is a singlet where that was found to lower it. The main method is ωB97M-V, whose VV10 term is added after convergence, and B2GP-PLYP is a double hybrid. Each species has the spin that is lowest in ωB97M-V, unless all three other functionals put another lower. PBE0, and r²SCAN more so, tend to spread a hole or an extra electron too widely, which makes such ions too stable. An anion counts only if it holds its electron, in ωB97M-V and at its own structure, since the energy of one that doesn't depends on the basis.", "shared_terms": "Every method's value includes the same spin–orbit shift, from two-component X2C with Boettger's screening, in a split-valence basis, with 30% exact and 70% non-collinear Slater exchange, whose spin part is scaled where a transition metal's spin would otherwise change. In tests that scaling itself lowered a state by up to 0.14 eV (2% of an ionisation energy), and which states had it isn't recorded. The shift can also miss much of a degenerate level's lowering, which matters most in small radicals of heavy metals. Adiabatic values and thresholds are for 0 K, with the same unscaled zero-point energies. Vertical ones have none. An affinity is positive where the anion lies below the neutral.", "neutrals_whose_search_was_refined_in_PBE0-D3(BJ)_in_dft": ["Ni(dmap)", "dmap"]}, "checks_against_measurements": ["On 24 measured vertical ionisation energies of transition metals' compounds (d⁰ and d¹⁰ halides and oxides, metallocenes and two carbonyls), ωB97M-V is off by a mean of 0.22 eV (2.3%), which passes the limit of 5% that was set beforehand, as do its trends. It had no case like this one, so this counts as unchecked.", "On 23 measured adiabatic ionisation energies of transition metals' compounds (small oxides, carbonyls, Cp compounds and three monofluorides), ωB97M-V is off by a mean of 0.22 eV (2.9%), which passes the limit of 5% that was set beforehand, as do its trends. It had no case like this one, so this counts as unchecked.", "On 36 measured adiabatic electron affinities of transition metals' compounds (mostly oxides and carbonyls, with only two halides), ωB97M-V is off by a mean of 0.20 eV (9.8%), which passes the limit of 12% that was set beforehand, as do its trends. It had no case like this one, so this counts as unchecked.", "On 14 measured vertical detachment energies (two thirds of them of metal halides' closed-shell anions), ωB97M-V is off by a mean of 0.13 eV (2.7%), but that is too few to judge. It gave no value for 1 more. Its mean signed error is -2.0%, and its largest is 0.22 eV. Its differences between related molecules are 17% off, and 5 of the 5 that are clearly not zero have the right sign. The other methods' mean errors are PBE0-D3(BJ) 11.1% on 14, r²SCAN-D4 15.0% on 14, B2GP-PLYP-D3(BJ) 5.4% on 14, CCSD(T) 1.2% on 14.", "On 16 measured thresholds of dissociative ionisation (of halomethanes, three hydrides and three carbonyls), ωB97M-V is off by a mean of 0.25 eV (2.1%), which passes the limit of 3% that was set beforehand, as do its trends. It had no case like this one, so this counts as unchecked.", "Vertical affinities and the other thresholds have no check of their own."], "check_of_the_search": "120 of these molecules, of up to 25 atoms, were drawn at random and calculated again from other starts, with twice the search. Of 63 main-group ones, 59 kept their ionisation energies and adiabatic affinity within 0.05 eV (about 0.5% of an ionisation energy), and in 1 a value changed by over 0.2 eV or only one search found the ion. Of 57 with a transition metal, 54 kept their ionisation energies and adiabatic affinity within 0.05 eV (about 0.5% of an ionisation energy), and in none a value changed by over 0.2 eV or only one search found the ion.", "check_in_a_second_code": "Psi4 1.11 repeated ωB97M-V's single points for 56 small molecules drawn at random, from its own first guess and with no search for the electronic state. Of 99 adiabatic ionisation energies and affinities, 88 agree within 0.02 eV (about 0.2% of an ionisation energy, or 1% of an affinity), and 9 differ by over 0.1 eV. In 8 of those Psi4's total energies are the higher, as they would be if it stopped in a higher state. The median difference is 0.3 meV. ", "doubts": ["Some of these results are doubtful; see the notes after them."], "ionisation": {"vertical_ionisation_energy": {"eV": {"ωB97M-V": 6.6, "PBE0-D3(BJ)": 6.43, "r²SCAN-D4": 6.31, "B2GP-PLYP-D3(BJ)": 6.03}, "agreement": "They agree on its sign, and span 0.57 eV (9% of ωB97M-V's).", "of_which_eV": {"spin–orbit": 0.0}}, "adiabatic_ionisation_energy": {"eV": {"ωB97M-V": 6.43, "PBE0-D3(BJ)": 6.27, "r²SCAN-D4": 6.16, "B2GP-PLYP-D3(BJ)": 5.81}, "agreement": "They agree on its sign, and span 0.62 eV (10% of ωB97M-V's).", "of_which_eV": {"zero-point": 0.04, "spin–orbit": 0.0}}, "the_ion's_relaxation_from_the_neutral's_structure_in_ωB97M-V_eV": -0.22, "the_orbital_that_is_emptied_in_ωB97M-V": {"percent_on": {"Ni 3d": 75, "O 2p": 19}, "rms_radius_Å": 1.2, "without_that_electron_it_is_a": "triplet"}}, "attachment": {"vertical_electron_affinity": {"eV": {"ωB97M-V": 0.07, "PBE0-D3(BJ)": 0.24, "r²SCAN-D4": 0.37, "B2GP-PLYP-D3(BJ)": 0.27}, "agreement": "They agree on its sign, and span 0.30 eV (429% of ωB97M-V's).", "of_which_eV": {"spin–orbit": 0.0}}, "adiabatic_electron_affinity": {"eV": {"ωB97M-V": 0.26, "PBE0-D3(BJ)": 0.39, "r²SCAN-D4": 0.5, "B2GP-PLYP-D3(BJ)": 0.52}, "agreement": "They agree on its sign, and span 0.26 eV (100% of ωB97M-V's).", "of_which_eV": {"zero-point": 0.05, "spin–orbit": 0.0}}, "anion's_vertical_detachment_energy": {"eV": {"ωB97M-V": 0.4, "PBE0-D3(BJ)": 0.54, "r²SCAN-D4": 0.69, "B2GP-PLYP-D3(BJ)": 0.64}, "agreement": "They agree on its sign, and span 0.29 eV (72% of ωB97M-V's).", "of_which_eV": {"spin–orbit": 0.0}}, "the_ion's_relaxation_from_the_neutral's_structure_in_ωB97M-V_eV": -0.14, "the_extra_electron's_orbital_in_the_relaxed_anion_in_ωB97M-V": {"percent_on": {"Ni 4s": 56, "beyond the free atoms' filled and partly filled shells": 32}, "rms_radius_Å": 2.5, "without_that_electron_it_is_a": "doublet"}}, "breaking": {"a_threshold_is": "The least energy that an electron has to bring, for two parts at rest in their lowest forms. An ion can appear later than that, since no barrier or rate of breaking is calculated, and attachment happens only at the molecule's resonances, which aren't calculated either. A negative threshold means that the step gives out energy. To break a bond into neutrals or an ion pair, an electron usually has to excite the molecule first, which can take several eV more than the energy given. Only the breaks that are listed were calculated, and another, such as one within a ligand or the loss of H2 or HX, may need less.", "breaks": [{"parts": [{"species": "Ni", "name": "nickel atom", "spins": {"Ni": "triplet", "Ni⁺": "doublet", "Ni⁻": "doublet"}, "in_ωB97M-V_eV": {"adiabatic ionisation energy": 7.5, "adiabatic electron affinity": 1.06}}, {"species": "dmap", "name": "1-dimethylamino-2-propoxyl radical", "spins": {"dmap": "doublet", "dmap⁺": "singlet", "dmap⁻": "singlet"}, "in_ωB97M-V_eV": {"adiabatic ionisation energy, to dmap⁺ (rearranged)": 4.3, "adiabatic electron affinity": 1.8}, "notes": ["dmap⁺ has 1 stretched or broken C–H bond (2.26 Å) and 1 new N–H contact at a bonding distance (1.04 Å).", "In the search's def2-SVP, the lowest form with the neutral's bonds is a triplet 3.4 eV higher, which may not be a minimum."]}], "thresholds": [{"bond dissociation energy at 0 K": "Ni(dmap) → Ni + dmap", "eV": {"ωB97M-V": 3.75, "PBE0-D3(BJ)": 3.42, "r²SCAN-D4": 3.55, "B2GP-PLYP-D3(BJ)": 2.79}, "agreement": "They agree on its sign, and span 0.96 eV (26% of ωB97M-V's).", "of_which_eV": {"zero-point": -0.11, "spin–orbit": -0.01}}, {"dissociative ionisation": "e⁻ + Ni(dmap) → Ni⁺ + dmap + 2 e⁻", "eV": {"ωB97M-V": 11.25, "PBE0-D3(BJ)": 11.25, "r²SCAN-D4": 11.83, "B2GP-PLYP-D3(BJ)": 10.44}, "agreement": "They agree on its sign, and span 1.39 eV (12% of ωB97M-V's).", "of_which_eV": {"zero-point": -0.11, "spin–orbit": -0.04}, "dissociation_energy_of_Ni(dmap)⁺_into_these_in_ωB97M-V_eV": 4.82}, {"dissociative ionisation": "e⁻ + Ni(dmap) → Ni + dmap⁺ (rearranged) + 2 e⁻", "eV": {"ωB97M-V": 8.05, "PBE0-D3(BJ)": 7.88, "r²SCAN-D4": 8.17, "B2GP-PLYP-D3(BJ)": 6.96}, "agreement": "They agree on its sign, and span 1.21 eV (15% of ωB97M-V's).", "of_which_eV": {"zero-point": 0.02, "spin–orbit": -0.01}, "dissociation_energy_of_Ni(dmap)⁺_into_these_in_ωB97M-V_eV": 1.62}, {"dissociative attachment": "e⁻ + Ni(dmap) → Ni⁻ + dmap", "eV": {"ωB97M-V": 2.69, "PBE0-D3(BJ)": 2.41, "r²SCAN-D4": 2.57, "B2GP-PLYP-D3(BJ)": 1.8}, "agreement": "They agree on its sign, and span 0.89 eV (33% of ωB97M-V's).", "of_which_eV": {"zero-point": -0.11, "spin–orbit": -0.03}, "dissociation_energy_of_Ni(dmap)⁻_into_these_in_ωB97M-V_eV": 2.94}, {"dissociative attachment": "e⁻ + Ni(dmap) → Ni + dmap⁻", "eV": {"ωB97M-V": 1.95, "PBE0-D3(BJ)": 1.8, "r²SCAN-D4": 1.98, "B2GP-PLYP-D3(BJ)": 0.9}, "agreement": "They agree on its sign, and span 1.08 eV (55% of ωB97M-V's).", "of_which_eV": {"zero-point": -0.15, "spin–orbit": -0.01}, "dissociation_energy_of_Ni(dmap)⁻_into_these_in_ωB97M-V_eV": 2.21}, {"ion pair": "e⁻ + Ni(dmap) → Ni⁻ + dmap⁺ (rearranged) + e⁻", "eV": {"ωB97M-V": 6.99, "PBE0-D3(BJ)": 6.87, "r²SCAN-D4": 7.2, "B2GP-PLYP-D3(BJ)": 5.96}, "agreement": "They agree on its sign, and span 1.24 eV (18% of ωB97M-V's).", "of_which_eV": {"zero-point": 0.02, "spin–orbit": -0.03}}]}], "notes": ["In ωB97M-V the lowest dissociative ionisation here is e⁻ + Ni(dmap) → Ni + dmap⁺ (rearranged) + 2 e⁻, at 8.05 eV. It's the lowest in the other methods too.", "Of the thresholds given, the lowest whose ion keeps its own bonds is e⁻ + Ni(dmap) → Ni⁺ + dmap + 2 e⁻, at 11.25 eV.", "In ωB97M-V the lowest dissociative attachment here is e⁻ + Ni(dmap) → Ni + dmap⁻, at 1.95 eV. It's the lowest in the other methods too."]}, "structures": [{"species": "Ni(dmap)", "spin": "doublet", "⟨S²⟩_in_ωB97M-V": 0.8, "in_ωB97X-D3(BJ)": {"parts": [{"part": "Ni", "count": 1, "Hirshfeld_charge_e": 0.16, "Hirshfeld_spin": 0.92}, {"part": "dmap", "count": 1, "distances_Å": {"Ni–O": 1.856, "Ni–N": 2.017}, "Hirshfeld_charge_e": -0.16, "Hirshfeld_spin": 0.08}], "angles_degrees": {"N–Ni–O": [94]}, "zero_point_energy_eV": 4.717, "atoms_Å": "Ni 0.000 0.000 0.000; O -0.213 0.722 -1.697; C 0.419 -0.131 -2.593; C 0.972 0.642 -3.792; C 1.573 -0.900 -1.912; N 1.147 -1.534 -0.632; C 0.306 -2.714 -0.889; C 2.315 -1.917 0.168; H -0.294 -0.892 -2.996; H 0.149 1.178 -4.288; H 1.704 1.391 -3.449; H 1.454 -0.021 -4.530; H 2.360 -0.172 -1.659; H 2.008 -1.670 -2.580; H -0.580 -2.419 -1.465; H 0.866 -3.482 -1.456; H -0.023 -3.147 0.067; H 2.941 -2.658 -0.366; H 1.985 -2.359 1.119; H 2.924 -1.028 0.383"}}, {"species": "Ni(dmap)⁺", "spin": "triplet", "⟨S²⟩_in_ωB97M-V": 2.01, "spins_relaxed": ["singlet", "triplet", "quintet"], "electronic_energies_of_other_low_spins_over_this_one_eV": {"singlet": {"ωB97M-V": 0.32, "PBE0-D3(BJ)": 0.3, "r²SCAN-D4": 0.28, "B2GP-PLYP-D3(BJ)": 0.33, "note": "This is a mixture of spins (⟨S²⟩ is 0.71 in ωB97M-V), so the pure singlet's gap may differ much."}}, "starts_relaxed": {"by the learned potential": 32, "by DFT": 5}, "in_ωB97X-D3(BJ)": {"parts": [{"part": "Ni", "count": 1, "Hirshfeld_charge_e": 0.62, "Hirshfeld_spin": 1.49}, {"part": "dmap", "count": 1, "distances_Å": {"Ni–O": 1.739, "Ni–N": 1.975}, "Hirshfeld_charge_e": 0.38, "Hirshfeld_spin": 0.51}], "angles_degrees": {"N–Ni–O": [95]}, "zero_point_energy_eV": 4.757, "atoms_Å": "Ni 0.000 0.000 0.000; O -0.235 0.635 -1.601; C 0.427 -0.162 -2.587; C 0.943 0.718 -3.714; C 1.560 -0.944 -1.907; N 1.115 -1.518 -0.595; C 0.262 -2.715 -0.800; C 2.283 -1.865 0.247; H -0.329 -0.860 -2.990; H 0.107 1.257 -4.181; H 1.665 1.455 -3.331; H 1.436 0.107 -4.486; H 2.386 -0.249 -1.692; H 1.946 -1.750 -2.554; H -0.606 -2.460 -1.421; H 0.841 -3.509 -1.300; H -0.088 -3.090 0.172; H 2.907 -2.619 -0.260; H 1.938 -2.277 1.205; H 2.891 -0.968 0.431"}}, {"species": "Ni(dmap)⁻", "spin": "triplet", "⟨S²⟩_in_ωB97M-V": 2.03, "spins_relaxed": ["singlet", "triplet"], "electronic_energies_of_other_low_spins_over_this_one_eV": {"singlet": {"ωB97M-V": 0.14, "PBE0-D3(BJ)": 0.19, "r²SCAN-D4": 0.31, "B2GP-PLYP-D3(BJ)": -0.66, "note": "This is a mixture of spins (⟨S²⟩ is 1.01 in ωB97M-V), so the pure singlet's gap may differ much. It's probably about twice as large."}}, "starts_relaxed": {"by the learned potential": 18, "by DFT": 3}, "in_ωB97X-D3(BJ)": {"parts": [{"part": "Ni", "count": 1, "Hirshfeld_charge_e": -0.45, "Hirshfeld_spin": 1.79}, {"part": "dmap", "count": 1, "distances_Å": {"Ni–O": 1.95, "Ni–N": 2.146}, "Hirshfeld_charge_e": -0.55, "Hirshfeld_spin": 0.21}], "angles_degrees": {"N–Ni–O": [85]}, "zero_point_energy_eV": 4.667, "atoms_Å": "Ni 0.000 0.000 0.000; O -0.215 0.569 -1.853; C 0.460 -0.220 -2.747; C 1.001 0.593 -3.935; C 1.633 -0.952 -2.064; N 1.209 -1.580 -0.804; C 0.326 -2.720 -1.034; C 2.353 -1.975 0.006; H -0.200 -1.012 -3.196; H 0.161 1.096 -4.441; H 1.689 1.374 -3.569; H 1.532 -0.038 -4.673; H 2.396 -0.199 -1.806; H 2.100 -1.708 -2.736; H -0.568 -2.392 -1.579; H 0.837 -3.520 -1.614; H 0.002 -3.127 -0.065; H 2.974 -2.745 -0.504; H 2.001 -2.376 0.968; H 2.975 -1.093 0.217"}}], "notes_on_the_results": {"doubts": ["The double hybrid lies 0.92 eV outside the other functionals' range for e⁻ + Ni(dmap) → Ni + dmap⁺ (rearranged) + 2 e⁻ (and over 0.6 eV for 5 more thresholds). Either side may be wrong, as where one determinant describes a species badly.", "In the reference determinant of B2GP-PLYP-D3(BJ), Ni(dmap) is a mixture of spins (⟨S²⟩ is 1.64, against 0.75 for a pure doublet), which makes B2GP-PLYP-D3(BJ) less sure.", "In B2GP-PLYP-D3(BJ), Ni(dmap) slid away from the electronic state that it started in.", "The methods disagree on the spin of Ni(dmap)⁻: the singlet is lower in B2GP-PLYP-D3(BJ), by up to 0.66 eV. The relaxed Ni(dmap)⁻ is taken as the triplet in every method.", "In B2GP-PLYP-D3(BJ), Ni(dmap)⁻ slid away from the electronic state that it started in.", "In r²SCAN-D4, Ni slid away from the electronic state that it started in.", "In B2GP-PLYP-D3(BJ), Ni(dmap)⁻ at the neutral's structure slid away from the electronic state that it started in.", "In the reference determinant of B2GP-PLYP-D3(BJ), Ni(dmap) at the anion's structure is a mixture of spins (⟨S²⟩ is 1.69, against 0.75 for a pure doublet), which makes B2GP-PLYP-D3(BJ) less sure.", "In B2GP-PLYP-D3(BJ), Ni(dmap) at the anion's structure slid away from the electronic state that it started in."]}, "run_times": ["ωB97X-D3(BJ) relaxations of a neutral species, with its vibrations, and its single points in four functionals and with spin–orbit coupling, and its ions at that structure, its Hartree–Fock orbitals and its dipole in small fields, in PySCF, 2 runs (19 to 20 atoms): 1,452 to 4,049 s each on 8 vCPUs (AMD EPYC).", "search over the ions' shapes, conformers and spins, with the learned potential OrbMol-v2, 2 runs (19 to 20 atoms): 93 to 360 s each on 4 vCPUs (AMD EPYC).", "ωB97X-D3(BJ) relaxations of a cation, with its vibrations, and its single points in four functionals and with spin–orbit coupling, in PySCF, 2 runs (19 to 20 atoms): 939 to 2,906 s each on 8 vCPUs (AMD EPYC).", "ωB97X-D3(BJ) relaxations of an anion, with its vibrations, and its single points in four functionals and with spin–orbit coupling, in PySCF, 2 runs (19 to 20 atoms): 737 to 2,988 s each on 8 vCPUs (AMD EPYC).", "ωB97X-D3(BJ) relaxations of a neutral species, with its vibrations, and its single points in four functionals and with spin–orbit coupling, and its ions at that structure, its Hartree–Fock orbitals and its dipole in small fields, in PySCF (1 atoms): 98 s on 4 vCPUs (AMD EPYC).", "ωB97X-D3(BJ) relaxations of a cation, with its vibrations, and its single points in four functionals and with spin–orbit coupling, in PySCF (1 atoms): 45 s on 4 vCPUs (AMD EPYC).", "ωB97X-D3(BJ) relaxations of an anion, with its vibrations, and its single points in four functionals and with spin–orbit coupling, in PySCF (1 atoms): 99 s on 4 vCPUs (AMD EPYC)."]}